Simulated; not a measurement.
{"formula": "C16H14Br2N2O2", "space_group": "P2_1/c", "property": "refractive index and optical absorption", "method": {"name": "r²SCAN+rVV10 by independent particles, moved to HSE06's gap, without excitons, local fields, phonons or spin–orbit coupling", "program": "dft", "known_error": "In our tests on three crystals of molecules or rare-gas atoms the refractive index was 6 to 9% too high, partly because their relaxed cells are denser than the measured ones."}, "notes": ["Local fields, which are strong in a molecule or a molecular ion, would lower the index most along its bonds, and can halve the birefringence, though they hardly changed a carbonate's.", "The onsets rest on HSE06's gap, which is too narrow in such crystals, and leave out excitons, which lower a real edge and so take back much of that error, or reverse it. In our two tests, that gap lay 0.3 and 0.4 eV above the measured edge of absorption.", "Coordinates of k are in the reciprocal axes of the conventional cell.", "The remaining notes are on the crystal's structure and ground state.", "In a crystal of molecules, the gap in r²SCAN+rVV10 was typically 35 to 45% narrower than by G₀W₀ in our tests."], "structure": {"cell": {"a": 16.346, "b": 4.755, "c": 9.57, "beta": 96.44}, "sites": [["C", "4e", 0.0298, 0.1045, 0.0373], ["C", "4e", 0.0849, 0.5296, 0.6564], ["C", "4e", 0.1979, 0.6428, 0.9239], ["C", "4e", 0.2044, 0.0766, 0.329], ["C", "4e", 0.2646, 0.7116, 0.0208], ["C", "4e", 0.2776, 0.2299, 0.3348], ["C", "4e", 0.3373, 0.5609, 0.0225], ["C", "4e", 0.3443, 0.1626, 0.4315], ["H", "4e", 0.0021, 0.7822, 0.4208], ["H", "4e", 0.0686, 0.1981, 0.9634], ["H", "4e", 0.1356, 0.1436, 0.6966], ["H", "4e", 0.1414, 0.7606, 0.9208], ["H", "4e", 0.2602, 0.616, 0.5934], ["H", "4e", 0.2824, 0.0976, 0.7623], ["H", "4e", 0.401, 0.2814, 0.4345], ["O", "4e", 0.0816, 0.718, 0.1842], ["N", "4e", 0.1396, 0.1506, 0.2263], ["Br", "4e", 0.4287, 0.6667, 0.1526]], "relaxed_in": "r²SCAN+rVV10", "starting_structure": "a measured one from the Crystallography Open Database"}, "values": {"refractive_index_at_long_wavelengths": 1.81, "electronic_permittivity": 3.27, "refractive_index_at_589_nm": 1.86, "refractive_index_at_589_nm_by_polarisation": {"at 33° from c": 1.66, "along b": 1.81, "at 40° from a": 2.08}, "birefringence_at_long_wavelengths": 0.365, "birefringence_at_589_nm": 0.416, "abbe_number": 22, "onset_of_direct_absorption_at_1_per_μm_eV": 4.54, "onset_above_band_gap_eV": 0.07, "onset_of_direct_absorption_at_10_per_μm_eV": 4.68, "direct_absorption_at_589_nm_per_μm": 0, "efficiency_of_an_ideal_solar_cell_0.5_μm_thick_by_direct_absorption_percent": 0.0}, "ground_state": {"method": "r²SCAN+rVV10", "program": "dft", "energy_above_hull_meV_per_atom": 246, "magnetic_order": "none"}, "notes_on_the_results": {"notes": ["Every transition is moved up by 0.80 eV, which makes the least direct gap 4.47 eV, as in HSE06. That is also its band gap.", "The transition across r²SCAN+rVV10's least direct gap, at the zone-boundary point k = (0.5, 0, 0), is weak: its Kane energy 2|p|²/m is 0.24 eV, as a mean over polarisations. The first transition at that point whose mean Kane energy is 1 eV or more lies 0.21 eV higher.", "Some polarisation reaches 1 per μm at 4.47 eV, and at 4.74 eV all of them do, a spread of 0.26 eV. The first polarisation lies along b and the last at 28° from a, 90° apart.", "Up to 11 eV, the mean ε₂, smoothed by 0.1 eV, has peaks of 6.0 at 4.9 eV, 3.1 at 6.0 eV, 1.7 at 7.5 eV and 2.7 at 9.5 eV.", "The remaining notes are on the crystal's structure and ground state.", "Its volume ends 7% smaller than in the measured structure from which it began. The calculation leaves out thermal and zero-point expansion."]}, "run_times": {"this_property": ["HSE06 single point with band energies (72 atoms, 8 k-points, bands at 5 k-points): 25 s on 32 vCPUs (AMD EPYC).", "r²SCAN+rVV10 single point with independent-particle optics (72 atoms, 24 k-points, 12-point k-mesh for the optics, 291 bands, k·p interpolation between the k-points): 25 s on 16 vCPUs (AMD EPYC).", "r²SCAN+rVV10 single point with independent-particle optics (72 atoms, 24 k-points, 1 k-point for the optics, 110 empty bands): 38 s on 16 vCPUs (AMD EPYC).", "Together these used 30 vCPU-minutes."]}}